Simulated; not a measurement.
{"formula": "KCrAs2O7", "space_group": "P-1", "property": "magnetic ground state among collinear orders", "method": {"name": "r²SCAN+U (U = 1 eV on Cr)", "program": "dft", "known_error": "On oxides and halides with a U in our tests, it told rightly whether a magnet has a net moment or is an antiferromagnet in 158 of 184, missed measured ordered moments by 0.3 μB on average, and gave an order to 10 of 11 that really have none. Its competing phases and elements may have used any of our builds. Put on one zero, their energies agreed within 0.13 meV per atom in nine of ten, but about one magnetic run in fifty ended in another state."}, "notes": ["The moments are spins alone, and a site's is that within a sphere whose radius is about 0.4 of its atom's shortest bond.", "In our tests on oxides, the gap in r²SCAN with a U missed measured ones by 0.5 eV on average, and was about as often too wide as too narrow."], "caution": "Some of these results are doubtful; see the notes after them.", "structure": {"cell": {"a": 6.321, "b": 6.424, "c": 8.172, "alpha": 96.17, "beta": 104.29, "gamma": 103.95}, "sites": [["K", "1a", 0, 0, 0], ["K", "1b", 0, 0, 0.5], ["Cr", "2i", 0.376, 0.6934, 0.2252], ["As", "2i", 0.1734, 0.4638, 0.8094], ["As", "2i", 0.4834, 0.2477, 0.3336], ["O", "2i", 0.0907, 0.6975, 0.2824], ["O", "2i", 0.2067, 0.6506, 0.978], ["O", "2i", 0.2321, 0.6129, 0.6468], ["O", "2i", 0.3112, 0.3771, 0.2214], ["O", "2i", 0.333, 0.2894, 0.8312], ["O", "2i", 0.4272, 1.0059, 0.2122], ["O", "2i", 0.4465, 0.2376, 0.5283]], "relaxed_in": "r²SCAN+U (U = 1 eV on Cr)", "starting_structure": "a guess, made by putting other elements into another crystal's structure, and relaxing or resizing it with learned potentials"}, "values": {"magnetic_order": "antiferromagnetic", "kind_of_order_is_decided_in_this_method": true, "net_moment_μB_per_formula_unit": 0.0, "site_moments_μB": {"Cr": [2.43, -2.43]}, "list_of_orders": [{"order": "the ground state's order (spins opposed in all of the Cr–Cr pairs at 4.99 Å, all at 5.10 Å, all at 5.28 Å and all at 5.44 Å)", "energy_meV_per_magnetic_atom": -0.8}, {"order": "spins opposed in none of the Cr–Cr pairs at 4.99 Å, none at 5.10 Å, all at 5.28 Å and all at 5.44 Å", "energy_meV_per_magnetic_atom": -0.6}, {"order": "spins opposed in all of the Cr–Cr pairs at 4.99 Å, all at 5.10 Å, none at 5.28 Å and none at 5.44 Å", "energy_meV_per_magnetic_atom": -0.2}, {"order": "spins opposed in all of the Cr–Cr pairs at 4.99 Å, all at 5.10 Å, none at 5.28 Å and all at 5.44 Å", "energy_meV_per_magnetic_atom": -0.1}, {"order": "parallel spins", "energy_meV_per_magnetic_atom": 0}]}, "ground_state": {"method": "r²SCAN+U", "program": "dft", "energy_above_hull_meV_per_atom": 0}, "notes_on_the_results": {"notes": ["By their coarse meshes of k-points, the list's energies can be several meV off.", "The lowest orders that were compared lie within 1 meV per magnetic atom of each other, so in this method the crystal would order only below about 10 K, if at all, unless other pairs of spins couple more strongly.", "Spins are opposed in all of the Cr–Cr pairs at 4.99 Å and in all at 5.10 Å. The spins form alternating (001) layers, 3.5 to 4.3 Å apart.", "This is the lowest state found from 18 collinear starts. The list's distances and energies, per Cr, are from rougher runs with fewer k-points, on the structure relaxed from parallel spins. With the full k-points, and relaxed only where that promised a gain, this state lies 0.8 meV per Cr below parallel spins. Relaxing this order promised next to no gain, so its structure is the one to which the parallel start relaxed. The list leaves out further states, from +0.1 up."]}}